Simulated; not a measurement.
{"film": "amorphous In–Ga–Zn oxide (In:Ga:Zn = 1:1:2)", "defect": "one H in an oxygen vacancy", "method": "Plane-wave PAW DFT in VASP 6.6.1, with the potentials In_d, Ga_d_GW, Zn, O and H, at 450 eV, in a periodic amorphous cell of about 72 metal atoms, made self-consistent at the one k-point (¼, ¼, ¼). Each run begins with a rough one in PBEsol, which in a charged cell gives a BRMIX warning, as it starts from neutral atoms. Every run is a single point at a structure that r²SCAN relaxed in our DFT code, in a cell that a learned potential had quenched. A defect's structure is a minimum from a search about one site. It needn't be the lowest there, nor its charge the stable one. The cell has one defect for about 100 O, and a uniform background cancels any charge. Its O are matched to the perfect film's by the least movement, which also names any vacant site, and a distance from the defect is from the nearest of that site and its H. r²SCAN and LAK are meta-GGAs, and HSE06 is a screened hybrid. A shift is a core electron's binding energy, as XPS sees it, less its element's mean in the perfect cell. An initial-state shift has no hole, and is that of the depth of r²SCAN's 1s level, for the metals too. A shift with the hole comes from the cost in total energy of taking an electron from one atom's O 1s, In 3d, Ga 2p or Zn 2p shell and out of the cell, while the valence electrons relax, without spin, and the atoms and the other core electrons are held. That cost less the 1s level's depth is set against its mean over eight O, or two atoms of that metal, drawn at random from the perfect cell, and the difference is added to the initial-state shift. A defect's cell is aligned with the perfect one on the levels of the half of the atoms that lie furthest from the defect. The atoms described are any hydroxyl's O, the nearest metal to any H on metal and, where electrons are trapped, the nearby metal or pair of metals whose spheres gain most s electrons in r²SCAN. Beside an H, those must also match the metals that hold the electrons in our DFT code. If that leaves no O or no metal, the most changed one is added, which is that within 4 Å whose 1s level the defect moves most, up or down. In, Ga and Zn count as bonded to O within 2.65, 2.35 and 2.5 Å, and to H within 2.45, 2.2 and 2.25, and H to O within 1.3.", "film's_making": "The film is modelled by 8 cubic, periodic and stoichiometric cells of 162 atoms, with no surface and no hydrogen of their own. A learned potential cooled each from a melt, at 30 K/ps from 1,900 to 700 K, at no pressure. Most compositions were cooled more slowly, but those like this one then tend to crystallise. r²SCAN relaxed the cells to zero pressure, though a cube keeps a shear stress of about 1 GPa, and aged them: it put a vacancy (neutral, and +2) or a proton at each O, or a hydride beside each metal atom, relaxed, undid that and relaxed again, and kept any form that was over 0.04 eV lower with no O–O or metal–metal bond. A wider search can still find lower ones. A sputtered or ALD film isn't made so, and its structure may differ.", "known_errors": "An initial-state shift can have the wrong sign beside a defect: in our first 450 or so defects, r²SCAN's hole added 0.4 to 1.0 eV at a hydroxyl, and took 0.3 to 1.0 eV from a metal with trapped electrons, 0.2 ± 0.1 from a hydride's metal and 0.1 ± 0.2 from an O beside a vacancy. Beside a charged defect that was alone, with no free carriers, the shifts would be roughly 0.2 eV higher for each positive charge and lower for each negative one, which can be 100% of them, and that isn't added. The few drawn atoms leave the zero of the shifts with a hole unsure by about 0.04 eV, or 8% of a shift of 0.5 eV. In five defects' cells, a cutoff of 600 eV or four k-points moved r²SCAN's shifts by at most 0.01 eV, or 2% of their mean size. Between gases, such shifts were within about 5% of those of PySCF with all electrons, though each metal had only two or three gases. No larger cell was tried, and no second code has repeated a film.", "lab_check": "Against hydroxyls' measured O 1s shifts in eight crystalline hydroxides and oxyhydroxides, r²SCAN's were 14% (0.16 eV) off on average, mostly too small, which passes our bar of 25%. LAK's and HSE06's were 12% off. In amorphous InGaZnO₄, ZnGa₂O₄ and ZnAl₂O₄, seven separations of O 1s from a metal's line, less the same in that metal's own oxide, were 92% (0.23 eV) off in r²SCAN, which misses that bar, though the sources themselves scatter by 0.1 to 0.3 eV. The shifts of metal–metal bonds in GaSe and InSe had the right sign and were 33% too small, but are too few for a test. No shift at a vacancy or a hydride was checked.", "series": "XPS shifts: single H atoms in oxygen vacancies in amorphous In–Ga–Zn oxide (In:Ga:Zn = 1:1:2)", "cell": {"name": "cell 2, site 153", "atoms_with_no_defect": "In18 Ga18 Zn36 O90", "side_Å": 12.79, "film's_density_g/cm³": 5.67}, "charge": "−1", "hydrogen_is": "H on metal", "metals_about_the_vacant_site_in_the_perfect_film": "InGaZn2", "atoms_within_4_Å_of_the_defect_or_described_below,_by_their_numbers_in_this_cell,_xyz_in_Å": "the vacant site: -0.15 -0.54 0.15; H 161: 0.00 0.00 0.00; Ga 27: 1.16 0.84 0.81; Zn 40: 0.46 -0.44 -1.70; In 8: -2.20 -0.34 -0.06; O 76: -1.28 -1.93 1.21; Zn 59: 0.18 -2.85 0.27; O 109: 0.98 -2.25 -1.49; O 74: -1.45 -0.67 -2.13; O 97: 2.68 0.08 0.11; O 134: -2.00 1.83 -0.08; O 84: 0.96 0.20 2.53; O 106: 1.00 2.59 0.40; O 158: 1.18 1.23 -2.44; Zn 36: 2.94 -1.57 1.07; In 14: -0.77 -1.69 3.37; O 149: 1.85 -3.19 1.25; O 123: -2.15 -0.02 3.02; Zn 48: -0.68 3.33 1.01; Zn 47: -1.88 -2.69 -2.07; O 95: -3.28 -2.06 -0.63; Zn 68: 1.38 3.14 -1.43; O 136: -1.21 -4.02 -0.62; Zn 63: -2.91 1.67 1.91; Zn 67: -2.06 2.72 -1.82", "about_this_form": ["In r²SCAN this form's highest filled level lies over the conduction edge or within 0.3 eV of it, so in a larger cell the band may take its electrons.", "Its H is bonded as at charge +1, and metals nearby trap the two further electrons. Except in Ga-rich films with no In, such forms nearly always lie over their site's form at +1 in HSE06, even with the Fermi level at the conduction edge."], "atoms": [{"line": "O 1s of atom 158", "is": "the most changed O within 4 Å", "neighbours_(and_how_many_O_each_metal_has)": "Ga at 1.88 Å (4 O), Zn at 1.96 Å (3 O), Zn at 2.06 Å (4 O), Zn at 2.17 Å (4 O)", "from_the_defect_Å": 2.98, "in_the_perfect_film": "Ga at 1.93 Å (5 O), Zn at 1.97 Å (4 O), Zn at 1.99 Å (4 O), Zn at 2.04 Å (4 O)", "moved_from_there_Å": 0.23, "initial-state_shift_in_r²SCAN_eV": 0.75, "of_which_the_change_from_the_perfect_film_eV": 0.57, "shift_with_the_hole_eV": {"r²SCAN": 0.68, "LAK": 0.68, "HSE06": 0.7}}, {"line": "Ga 2p of atom 27", "is": "the nearest metal to an H on metal", "neighbours": "O at 1.81, 1.83 and 1.84 Å; H at 1.65 Å; nearest metal Zn at 2.91 Å", "from_the_defect_Å": 1.65, "in_the_perfect_film": "O at 1.81, 1.84, 1.87 and 1.89 Å; nearest metal Zn at 2.93 Å", "moved_from_there_Å": 0.23, "initial-state_shift_in_r²SCAN_eV": 0.01, "of_which_the_change_from_the_perfect_film_eV": 0.21, "shift_with_the_hole_eV": {"r²SCAN": -0.2, "LAK": -0.2, "HSE06": -0.22}}, {"line": "In 3d of atom 14", "is": "a metal with a share of the trapped electrons", "neighbours": "O at 2.19, 2.22, 2.23 and 2.42 Å; nearest metal Zn at 2.85 Å", "from_the_defect_Å": 3.47, "in_the_perfect_film": "O at 2.06, 2.10, 2.12, 2.28, 2.38 and 2.49 Å; nearest metal Zn at 2.93 Å", "moved_from_there_Å": 0.27, "s_electrons_gained_in_r²SCAN": 0.11, "initial-state_shift_in_r²SCAN_eV": 0.05, "of_which_the_change_from_the_perfect_film_eV": 0.16, "shift_with_the_hole_eV": {"r²SCAN": -0.55, "LAK": -0.54, "HSE06": -0.63}}], "other_atoms_within_4_Å": {"columns": "the atom (and its neighbours), its distance from the defect in Å, its initial-state shift in r²SCAN, and the change in that from the perfect film, in eV", "rows": ["Zn 40 (3 O and 1 H, was 4 O) 1.82 0.51 0.52", "In 8 (5 O and 1 H, was 5 O) 2.06 0.20 0.14", "O 76 (In3Zn, was In2Zn2) 2.08 -0.26 0.05", "Zn 59 (4 O, was 5 O) 2.33 -0.02 0.15", "O 109 (Zn4) 2.63 -0.26 -0.23", "O 74 (InZn3, was InGaZn2) 2.63 -0.04 0.14", "O 97 (GaZn2) 2.68 -0.17 0.06", "O 134 (InZn3) 2.71 -0.24 -0.06", "O 84 (Ga2, was InGa2) 2.71 0.09 -0.26", "O 106 (GaZn2) 2.81 -0.21 0.14", "Zn 36 (4 O) 3.38 -0.13 0.04", "O 149 (InZn3) 3.50 0.03 0.22", "O 123 (In2Zn2) 3.53 -0.84 -0.19", "Zn 48 (4 O) 3.54 0.05 0.35", "Zn 47 (5 O, was 4 O) 3.55 -0.23 -0.47", "O 95 (In2Zn2, was InZn2) 3.56 -0.67 -0.50", "Zn 68 (4 O) 3.71 0.27 0.15", "O 136 (InZn3) 3.71 -0.65 -0.36", "Zn 63 (5 O) 3.86 -0.15 0.05", "Zn 67 (4 O) 3.87 0.24 0.07"]}, "initial-state_shifts_in_r²SCAN_of_the_cell's_89_O": {"mean_change_from_the_perfect_film_of_the_12_within_4_Å_eV": -0.03, "greatest_eV": {"here": 0.81, "at_the_same_sites_in_the_perfect_film": 0.83}, "number_over_+0.8_eV": {"here": 1, "at_the_same_sites_in_the_perfect_film": 2}}, "rough_addition_to_the_shifts_beside_the_defect_if_it_were_alone,_with_no_background_or_free_carriers,_as_a_point_charge_in_the_film's_calculated_static_permittivity_eV": -0.23, "mean_seconds_for_one_hole_on_16_vCPUs,_with_the_last_two_starting_from_r²SCAN's_orbitals": {"the start in PBEsol": 245, "r²SCAN": 409, "LAK": 434, "HSE06": 2119}, "run_times": ["r²SCAN ground state, with core levels and field gradients, in VASP, 2 runs (162 atoms): 608 to 687 s each on 16 vCPUs (AMD EPYC, Intel Xeon).", "single points with a core hole in r²SCAN, then LAK, then HSE06, in VASP, 3 runs (162 atoms): 2,019 to 3,867 s each on 16 vCPUs (AMD EPYC).", "LAK ground state, with core levels and field gradients, in VASP (162 atoms): 428 s on 16 vCPUs (AMD EPYC).", "HSE06 ground state, with core levels and field gradients, in VASP (162 atoms): 3,565 s on 16 vCPUs (AMD EPYC)."]}